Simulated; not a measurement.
{"material": "Pt₃In on Si(111)", "family": "metallic compounds on silicon and germanium", "design": {"semiconductor": "Si", "face": "(111)", "contact": "Pt3In"}, "name": "Pt₃In on Si(111)", "semiconductor": "Si", "semiconductor_face": "(111)", "contact": "Pt3In", "contact_structure": "relaxed from COD 9009698", "contact_space_group": "Pm-3m", "spin": "none, so any magnetic order is left out", "terminating_element": null, "segregated_element": null, "method": "Periodic cells of alternating semiconductor and contact, each with two interfaces and its own orientation of the contact, which takes the strain. The learned potential PET-MAD chose each cell's endings and arrangement. Our DFT code then relaxed all but the semiconductor's middle in r²SCAN (PAW, 480 eV). A barrier joins r²SCAN's Fermi level to the bulk's HSE06 band edges through the electrostatic potential in that middle, with spin–orbit coupling in the valence edge. It and the interface energy are means of the cell's two interfaces. The interface energy is against the bulk semiconductor and the strained contact, whose strain energy is the learned potential's, at the chemical potentials given, which are in the middle of any range that is left free, and against the pure element for any added atoms. That with no reservoir has each cell at the potentials that favour it least, of those that the two crystals allow. A relaxation has settled once its forces are under 0.12 eV/Å and the next step promises under 0.03 eV, or once they are under 0.35 eV/Å and two steps have gained under 0.03 eV.", "check_against_measurements": {"summary": "This method failed its comparison with measurements on such contacts. Against published barriers of 12 compound contacts on Si and Ge, half of them sputtered nitrides and most with one reading, it was 0.30 eV off (root mean square). The difference between two contacts was 0.36 eV off, which is worse than the 0.26 eV of predicting none, and had the right sign in only 7 of 18 pairs that differ by 0.2 eV or more. Three of the nitrides, including the worst miss, had an amorphous layer at the interface, which the calculation lacks, but it fails without them too. SiGe and interface energies are unchecked. So these values are this method's, and aren't known to be a real contact's.", "properties": {}}, "notes": ["every interface is clean and at 0 K; the search lets the outer 3 to 4 Å of each crystal mix, which for a reactive metal can take up most or all of the contact, as that may be only 11 Å thick", "the search is short and can miss the lowest arrangement, and the barriers have no image lowering or band bending", "the k-mesh is shifted to leave out the zone's centre, so states at a band's very edge aren't sampled; a negative barrier means that the Fermi level lies in the band, and its size is rough", "VASP supplied the band edges' small steps from the k-mesh to the true extrema, and the spin–orbit shift"], "caution": "Some of these results are doubtful; see the notes after them.", "electron_barrier_eV": 0.73, "hole_barrier_eV": 0.39, "hse06_band_gap_eV": 1.12, "interface_energy_J_per_m2": -1.0, "interface_energy_with_no_reservoir_J_per_m2": -0.85, "values_are": "means over the cells", "cells_without_a_result": 0, "barrier_standard_error_eV": 0.07, "barrier_standard_error_is": "from the 0.14 eV by which such a contact's cells usually scatter", "chemical_potentials_against_the_elements_eV": {"Si": 0.0, "Pt": -0.29, "In": -0.87}, "cells": [{"contact_face": "(111)", "contact_strains_percent": [3.5, 3.5], "area_angstrom2": 89.7, "formula": "In15Pt52Si113", "electron_barrier_eV": 0.81, "hole_barrier_eV": 0.31, "interface_energy_J_per_m2": -1.03, "depth_of_the_deepest_atom_whose_bonding_differs_from_the_bulks_angstrom": 3.9, "k_mesh": [4, 4, 1], "largest_force_eV_per_angstrom": 0.082, "relaxation_settled": true, "thickest_mixed_layer_angstrom": 5.4, "contact_atoms": 67, "contact_atoms_over_3.6_angstrom_from_the_semiconductors": 16, "structure_from_the_learned_potential": {"lattice_angstrom": [[-1.923, 9.993, 0.0], [-7.693, -6.662, 0.0], [-2.089, -7.519, 37.494]], "species": ["Si", "In", "In", "In", "Pt", "Pt", "Pt", "Pt", "Pt", "Pt", "Pt", "Si", "Pt", "Si", "Si", "Si", "Pt", "Pt", "Pt", "Si", "In", "In", "Si", "Pt", "Pt", "Pt", "Si", "Pt", "Pt", "Si", "Pt", "Si", "Si", "Si", "Si", "Si", "Si", "Si", "Si", "Si", "Si", "Si", "Si", "Si", "Si", "Si", "Si", "Si", "Si", "Si", "Si", "Si", "Si", "Si", "Si", "Si", "Si", "Si", "Si", "Si", "Si", "Si", "Si", "Si", "Si", "Si", "Si", "Si", "Si", "Si", "Si", "Si", "Si", "Si", "Si", "Si", "Si", "Si", "Si", "Si", "Si", "Si", "Si", "Si", "Si", "Si", "Si", "Si", "Si", "Si", "Si", "Si", "Si", "Si", "Si", "Si", "Si", "Si", "Si", "Si", "Si", "Si", "Si", "Si", "Si", "Si", "Si", "Si", "Si", "Si", "Si", "Si", "Si", "Si", "Si", "Si", "Si", "Si", "Si", "Si", "Si", "Si", "Si", "Si", "Si", "Si", "Si", "Si", "Si", "Pt", "Pt", "Pt", "Pt", "Pt", "Pt", "Pt", "Pt", "Pt", "In", "Si", "Si", "Si", "Si", "Si", "Si", "Pt", "Pt", "Pt", "Pt", "Pt", "Pt", "Pt", "In", "Pt", "In", "In", "Pt", "Pt", "Pt", "Pt", "Pt", "Pt", "In", "In", "In", "Pt", "Pt", "Pt", "Pt", "Pt", "Pt", "Pt", "Pt", "Pt", "In", "In", "In", "Pt", "Pt", "Pt"], "cartesian_positions_angstrom": [[-6.019, 2.005, -18.272], [-9.375, 2.974, -17.624], [-5.472, -1.236, -17.59], [-3.548, 4.349, -17.423], [-1.318, 1.882, -17.541], [-6.407, -3.938, -17.581], [-8.304, -1.809, -17.412], [-2.658, -0.762, -17.424], [-5.545, 6.594, -17.348], [-2.811, 7.083, -17.226], [-4.642, 1.076, -16.47], [-6.696, 4.778, -16.4], [-7.19, 2.253, -16.299], [-8.359, 0.149, -16.108], [-2.366, 0.843, -15.713], [-7.093, -2.989, -15.476], [-1.737, 3.472, -15.338], [-5.053, 3.598, -15.186], [-6.963, -5.453, -15.193], [-2.732, 7.545, -14.866], [-3.866, -2.259, -14.793], [-5.781, 0.987, -13.93], [-3.343, 4.493, -13.855], [-1.638, -0.483, -13.834], [-1.335, 5.902, -13.816], [-6.269, -1.597, -13.783], [-7.005, 4.069, -13.776], [-3.282, 2.048, -13.656], [-8.289, 2.053, -13.699], [-0.853, 1.827, -13.505], [-4.112, 6.524, -12.901], [-6.008, 5.39, -11.941], [-5.743, -1.083, -11.512], [-1.875, -1.014, -11.474], [-1.735, 5.554, -11.43], [-7.727, 2.2, -11.42], [-3.81, 2.184, -11.381], [-7.767, -4.403, -11.323], [-5.748, -3.33, -10.783], [-5.76, 3.343, -10.7], [-3.83, -0.033, -10.59], [-3.546, 6.806, -10.59], [-9.588, 3.358, -10.554], [-7.581, 0.019, -10.533], [-1.964, 3.372, -10.514], [-5.752, -3.354, -8.357], [-5.771, 3.352, -8.315], [-3.873, 6.654, -8.265], [-3.848, -0.008, -8.242], [-9.614, 3.333, -8.213], [-7.675, 0.002, -8.2], [-1.915, 3.354, -8.187], [-3.868, -2.229, -7.474], [-7.681, 4.447, -7.471], [-1.93, 7.764, -7.461], [-7.65, -2.23, -7.463], [-5.757, 1.136, -7.462], [-3.86, 4.441, -7.46], [-1.927, 1.111, -7.452], [-7.693, -2.221, -5.104], [-1.923, 7.773, -5.104], [-5.77, 1.11, -5.104], [-7.693, 4.442, -5.104], [-1.923, 1.11, -5.104], [-3.846, 4.442, -5.104], [-3.846, -2.221, -5.104], [-5.77, -1.11, -4.318], [-7.693, 2.221, -4.318], [-3.846, 2.221, -4.318], [-5.77, 5.552, -4.318], [-7.693, -4.442, -4.318], [-1.923, 5.552, -4.318], [-1.923, -1.11, -4.318], [-5.77, -1.11, -1.963], [-7.693, 2.221, -1.963], [-3.846, 2.221, -1.963], [-5.77, 5.552, -1.963], [-7.693, -4.442, -1.963], [-1.923, 5.552, -1.963], [-1.923, -1.11, -1.963], [-3.846, 0.0, -1.178], [-5.77, 3.331, -1.178], [-1.923, 3.331, -1.178], [-3.846, 6.662, -1.178], [-5.77, -3.331, -1.178], [-7.693, 0.0, -1.178], [-1.923, 9.993, -1.178], [-3.846, 0.0, 1.178], [-5.77, 3.331, 1.178], [-1.923, 3.331, 1.178], [-3.846, 6.662, 1.178], [-5.77, -3.331, 1.178], [-7.693, 0.0, 1.178], [-1.923, 9.993, 1.178], [-1.923, 1.11, 1.963], [-3.846, 4.442, 1.963], [-7.693, -2.221, 1.963], [-1.923, 7.773, 1.963], [-3.846, -2.221, 1.963], [-5.77, 1.11, 1.963], [-7.693, 4.442, 1.963], [-1.923, 1.11, 4.318], [-3.846, 4.442, 4.318], [-7.693, -2.221, 4.318], [-1.923, 7.773, 4.318], [-3.846, -2.221, 4.318], [-5.77, 1.11, 4.318], [-7.693, 4.442, 4.318], [-7.693, -4.442, 5.104], [-1.923, 5.552, 5.104], [-5.77, -1.11, 5.104], [-7.693, 2.221, 5.104], [-1.923, -1.11, 5.104], [-3.846, 2.221, 5.104], [-5.77, 5.552, 5.104], [-1.892, 5.577, 7.446], [-7.664, 2.263, 7.454], [-1.952, -1.174, 7.424], [-3.828, 2.251, 7.426], [-7.659, -4.343, 7.516], [-5.726, 5.539, 7.464], [-5.77, -1.088, 7.548], [-1.987, 9.905, 8.266], [-3.806, 6.627, 8.291], [-7.721, 0.062, 8.275], [-3.796, 0.045, 8.236], [-2.093, 3.468, 8.477], [-5.701, 3.318, 8.272], [-5.682, -3.375, 8.416], [-0.937, 1.729, 9.689], [-2.548, 9.047, 10.468], [-5.438, -1.486, 10.278], [-7.993, 0.181, 10.595], [-3.354, 0.442, 10.504], [-3.668, 6.438, 10.615], [-6.002, -4.164, 10.707], [-2.225, 3.96, 10.915], [-4.935, 2.992, 10.505], [-7.639, 3.046, 10.712], [-3.161, -1.788, 11.336], [-7.621, -2.161, 11.15], [-5.718, 0.772, 11.139], [-5.61, 5.219, 11.049], [-2.384, 4.99, 13.287], [-0.707, 1.025, 11.916], [-2.23, -3.252, 13.298], [-6.567, 1.75, 13.12], [-2.135, -0.419, 13.04], [-7.725, -0.864, 13.217], [-6.401, -5.912, 13.159], [-4.897, -0.692, 12.968], [-0.554, 3.079, 13.058], [-3.621, 2.128, 12.999], [-5.467, 4.304, 13.199], [-1.688, 8.019, 13.076], [-5.361, -3.339, 13.34], [-1.617, 6.144, 15.439], [-5.213, -5.013, 15.532], [-3.394, 0.558, 15.299], [-1.469, -1.594, 15.43], [-7.178, -2.661, 15.439], [-5.29, 2.715, 15.463], [-4.446, 5.534, 15.68], [-0.492, 1.181, 15.315], [-6.236, 0.017, 15.439], [-8.179, 2.278, 15.379], [-4.283, -2.156, 15.505], [-2.471, 3.395, 15.16], [-3.85, 3.8, 17.656], [-0.112, -0.508, 17.606], [-5.983, -1.606, 17.814], [-4.062, -3.83, 17.878], [-2.062, 1.665, 17.569], [-7.848, 0.616, 17.644], [-6.843, 3.343, 17.784], [-3.058, -1.038, 17.802], [-1.1, 4.49, 17.687], [-3.073, 6.83, 17.712], [-6.824, -4.308, 17.722], [-4.936, 1.026, 17.704]]}, "structure_relaxed_in_r2scan": {"lattice_angstrom": [[-1.923, 9.993, 0.0], [-7.693, -6.662, 0.0], [-2.097, -7.535, 37.485]], "species": ["Si", "In", "In", "In", "Pt", "Pt", "Pt", "Pt", "Pt", "Pt", "Pt", "Si", "Pt", "Si", "Si", "Si", "Pt", "Pt", "Pt", "Si", "In", "In", "Si", "Pt", "Pt", "Pt", "Si", "Pt", "Pt", "Si", "Pt", "Si", "Si", "Si", "Si", "Si", "Si", "Si", "Si", "Si", "Si", "Si", "Si", "Si", "Si", "Si", "Si", "Si", "Si", "Si", "Si", "Si", "Si", "Si", "Si", "Si", "Si", "Si", "Si", "Si", "Si", "Si", "Si", "Si", "Si", "Si", "Si", "Si", "Si", "Si", "Si", "Si", "Si", "Si", "Si", "Si", "Si", "Si", "Si", "Si", "Si", "Si", "Si", "Si", "Si", "Si", "Si", "Si", "Si", "Si", "Si", "Si", "Si", "Si", "Si", "Si", "Si", "Si", "Si", "Si", "Si", "Si", "Si", "Si", "Si", "Si", "Si", "Si", "Si", "Si", "Si", "Si", "Si", "Si", "Si", "Si", "Si", "Si", "Si", "Si", "Si", "Si", "Si", "Si", "Si", "Si", "Si", "Si", "Si", "Pt", "Pt", "Pt", "Pt", "Pt", "Pt", "Pt", "Pt", "Pt", "In", "Si", "Si", "Si", "Si", "Si", "Si", "Pt", "Pt", "Pt", "Pt", "Pt", "Pt", "Pt", "In", "Pt", "In", "In", "Pt", "Pt", "Pt", "Pt", "Pt", "Pt", "In", "In", "In", "Pt", "Pt", "Pt", "Pt", "Pt", "Pt", "Pt", "Pt", "Pt", "In", "In", "In", "Pt", "Pt", "Pt"], "cartesian_positions_angstrom": [[-5.974, 1.986, -18.24], [-9.358, 2.956, -17.631], [-5.45, -1.2, -17.585], [-3.535, 4.342, -17.404], [-1.292, 1.86, -17.58], [-6.405, -3.938, -17.581], [-8.292, -1.771, -17.356], [-2.672, -0.725, -17.419], [-5.564, 6.598, -17.363], [-2.83, 7.094, -17.166], [-4.65, 1.098, -16.382], [-6.679, 4.795, -16.388], [-7.165, 2.277, -16.296], [-8.375, 0.226, -16.111], [-2.369, 0.893, -15.723], [-7.073, -2.961, -15.493], [-1.723, 3.434, -15.329], [-5.076, 3.624, -15.139], [-6.96, -5.455, -15.202], [-2.692, 7.554, -14.806], [-3.824, -2.302, -14.785], [-5.78, 0.896, -13.851], [-3.33, 4.468, -13.816], [-1.653, -0.482, -13.847], [-1.332, 5.867, -13.826], [-6.204, -1.692, -13.76], [-7.038, 4.091, -13.747], [-3.318, 2.046, -13.652], [-8.237, 2.031, -13.708], [-0.866, 1.82, -13.514], [-4.091, 6.508, -12.873], [-6.018, 5.377, -11.924], [-5.748, -1.08, -11.483], [-1.908, -1.031, -11.472], [-1.76, 5.554, -11.428], [-7.724, 2.2, -11.408], [-3.824, 2.193, -11.351], [-7.779, -4.421, -11.327], [-5.765, -3.336, -10.776], [-5.773, 3.346, -10.681], [-3.839, -0.028, -10.585], [-3.522, 6.825, -10.553], [-9.602, 3.347, -10.566], [-7.602, 0.018, -10.546], [-1.969, 3.374, -10.519], [-5.764, -3.352, -8.351], [-5.778, 3.345, -8.304], [-3.88, 6.651, -8.241], [-3.851, -0.015, -8.24], [-9.626, 3.331, -8.222], [-7.685, -0.001, -8.213], [-1.921, 3.353, -8.189], [-3.879, -2.23, -7.471], [-7.688, 4.446, -7.474], [-1.93, 7.767, -7.462], [-7.661, -2.229, -7.466], [-5.763, 1.129, -7.467], [-3.866, 4.434, -7.458], [-1.935, 1.112, -7.454], [-7.693, -2.221, -5.104], [-1.923, 7.773, -5.104], [-5.77, 1.11, -5.104], [-7.693, 4.442, -5.104], [-1.923, 1.11, -5.104], [-3.846, 4.442, -5.104], [-3.846, -2.221, -5.104], [-5.77, -1.11, -4.318], [-7.693, 2.221, -4.318], [-3.846, 2.221, -4.318], [-5.77, 5.552, -4.318], [-7.693, -4.442, -4.318], [-1.923, 5.552, -4.318], [-1.923, -1.11, -4.318], [-5.77, -1.11, -1.963], [-7.693, 2.221, -1.963], [-3.846, 2.221, -1.963], [-5.77, 5.552, -1.963], [-7.693, -4.442, -1.963], [-1.923, 5.552, -1.963], [-1.923, -1.11, -1.963], [-3.846, 0.0, -1.178], [-5.77, 3.331, -1.178], [-1.923, 3.331, -1.178], [-3.846, 6.662, -1.178], [-5.77, -3.331, -1.178], [-7.693, 0.0, -1.178], [-1.923, 9.993, -1.178], [-3.846, 0.0, 1.178], [-5.77, 3.331, 1.178], [-1.923, 3.331, 1.178], [-3.846, 6.662, 1.178], [-5.77, -3.331, 1.178], [-7.693, 0.0, 1.178], [-1.923, 9.993, 1.178], [-1.923, 1.11, 1.963], [-3.846, 4.442, 1.963], [-7.693, -2.221, 1.963], [-1.923, 7.773, 1.963], [-3.846, -2.221, 1.963], [-5.77, 1.11, 1.963], [-7.693, 4.442, 1.963], [-1.923, 1.11, 4.318], [-3.846, 4.442, 4.318], [-7.693, -2.221, 4.318], [-1.923, 7.773, 4.318], [-3.846, -2.221, 4.318], [-5.77, 1.11, 4.318], [-7.693, 4.442, 4.318], [-7.693, -4.442, 5.104], [-1.923, 5.552, 5.104], [-5.77, -1.11, 5.104], [-7.693, 2.221, 5.104], [-1.923, -1.11, 5.104], [-3.846, 2.221, 5.104], [-5.77, 5.552, 5.104], [-1.885, 5.581, 7.458], [-7.685, 2.287, 7.451], [-1.952, -1.168, 7.426], [-3.802, 2.282, 7.413], [-7.669, -4.325, 7.52], [-5.74, 5.562, 7.465], [-5.763, -1.052, 7.548], [-2.01, 9.946, 8.259], [-3.821, 6.635, 8.284], [-7.719, 0.087, 8.273], [-3.791, 0.082, 8.195], [-2.056, 3.464, 8.472], [-5.708, 3.333, 8.219], [-5.7, -3.358, 8.448], [-0.96, 1.704, 9.742], [-2.578, 8.998, 10.479], [-5.407, -1.517, 10.304], [-7.946, 0.203, 10.606], [-3.362, 0.414, 10.487], [-3.704, 6.391, 10.606], [-6.007, -4.171, 10.754], [-2.219, 3.953, 10.951], [-4.934, 3.013, 10.45], [-7.667, 3.028, 10.645], [-3.14, -1.816, 11.294], [-7.622, -2.12, 11.169], [-5.692, 0.802, 11.121], [-5.649, 5.188, 11.052], [-2.44, 4.995, 13.25], [-0.71, 0.965, 11.946], [-2.264, -3.243, 13.318], [-6.569, 1.755, 13.09], [-2.191, -0.439, 13.036], [-7.78, -0.871, 13.244], [-6.356, -5.913, 13.131], [-4.962, -0.698, 12.952], [-0.446, 3.047, 13.034], [-3.61, 2.094, 12.972], [-5.387, 4.282, 13.193], [-1.693, 8.046, 13.076], [-5.306, -3.347, 13.368], [-1.692, 6.143, 15.434], [-5.206, -5.017, 15.543], [-3.41, 0.578, 15.297], [-1.462, -1.579, 15.424], [-7.159, -2.669, 15.457], [-5.302, 2.704, 15.464], [-4.448, 5.523, 15.704], [-0.479, 1.169, 15.293], [-6.239, 0.009, 15.429], [-8.171, 2.281, 15.371], [-4.279, -2.14, 15.534], [-2.415, 3.38, 15.089], [-3.797, 3.745, 17.611], [-0.099, -0.489, 17.595], [-6.005, -1.592, 17.841], [-4.072, -3.807, 17.88], [-2.029, 1.617, 17.574], [-7.85, 0.625, 17.624], [-6.843, 3.336, 17.777], [-3.057, -1.034, 17.798], [-1.112, 4.493, 17.662], [-3.096, 6.856, 17.737], [-6.836, -4.315, 17.738], [-4.958, 1.018, 17.71]]}}, {"contact_face": "(111)", "contact_strains_percent": [1.6, 1.6], "area_angstrom2": 115.3, "formula": "In24Pt74Si152", "electron_barrier_eV": 0.73, "hole_barrier_eV": 0.39, "interface_energy_J_per_m2": -0.79, "rough_electron_barriers_at_the_semiconductors_upper_and_lower_faces_from_the_field_in_its_middle_eV": [0.67, 0.79], "k_mesh": [4, 4, 1], "largest_force_eV_per_angstrom": 0.096, "relaxation_settled": true, "thickest_mixed_layer_angstrom": 4.8, "contact_atoms": 98, "contact_atoms_over_3.6_angstrom_from_the_semiconductors": 38, "structure_from_the_learned_potential": {"lattice_angstrom": [[11.539, 0.0, 0.0], [-5.77, 9.993, 0.0], [-1.513, -2.045, 40.599]], "species": ["In", "In", "Pt", "Pt", "Pt", "Pt", "In", "Pt", "In", "Pt", "Pt", "Pt", "Pt", "Pt", "Pt", "Si", "Si", "Si", "In", "Pt", "Pt", "In", "Pt", "In", "In", "Pt", "Pt", "Pt", "Pt", "Pt", "Si", "Pt", "Si", "Pt", "Si", "Si", "Si", "Si", "Pt", "Pt", "Si", "Pt", "Pt", "Si", "Si", "Si", "Si", "Si", "Si", "Si", "Si", "Si", "Si", "Si", "Si", "Si", "Si", "Si", "Si", "Si", "Si", "Si", "Si", "Si", "Si", "Si", "Si", "Si", "Si", "Si", "Si", "Si", "Si", "Si", "Si", "Si", "Si", "Si", "Si", "Si", "Si", "Si", "Si", "Si", "Si", "Si", "Si", "Si", "Si", "Si", "Si", "Si", "Si", "Si", "Si", "Si", "Si", "Si", "Si", "Si", "Si", "Si", "Si", "Si", "Si", "Si", "Si", "Si", "Si", "Si", "Si", "Si", "Si", "Si", "Si", "Si", "Si", "Si", "Si", "Si", "Si", "Si", "Si", "Si", "Si", "Si", "Si", "Si", "Si", "Si", "Si", "Si", "Si", "Si", "Si", "Si", "Si", "Si", "Si", "Si", "Si", "Si", "Si", "Si", "Si", "Si", "Si", "Si", "Si", "Si", "Si", "Si", "Si", "Si", "Si", "Si", "Si", "Si", "Si", "Si", "Si", "Si", "Si", "Si", "Si", "Si", "Si", "Si", "Si", "Pt", "Si", "Si", "Pt", "Si", "Si", "Si", "Si", "Si", "Pt", "Pt", "Si", "Si", "Pt", "Pt", "Pt", "Pt", "Pt", "Si", "Pt", "Pt", "Pt", "Si", "In", "Si", "In", "In", "Si", "Pt", "Pt", "Si", "Si", "Pt", "Si", "Pt", "Pt", "Pt", "In", "Pt", "Pt", "Pt", "Pt", "Pt", "Pt", "In", "In", "Pt", "In", "In", "Pt", "Pt", "Pt", "Pt", "Pt", "Pt", "Pt", "Pt", "In", "In", "In", "In", "Pt", "Pt", "Pt", "Pt", "Pt", "Pt", "Pt", "Pt", "Pt", "Pt", "Pt", "Pt", "In", "In", "In", "In", "Pt", "Pt", "Pt", "Pt"], "cartesian_positions_angstrom": [[6.926, 7.627, -17.675], [9.831, 2.649, -17.735], [-1.438, 7.794, -17.689], [1.155, 2.667, -17.679], [3.971, 7.717, -17.657], [8.254, 4.944, -17.648], [1.208, 7.702, -17.495], [3.079, 0.143, -17.569], [4.033, 2.666, -17.495], [11.087, 0.143, -17.594], [8.322, 0.142, -17.632], [-0.308, 5.118, -17.611], [6.83, 2.585, -17.551], [5.464, 5.082, -17.505], [2.508, 5.164, -17.508], [-1.941, 6.09, -16.178], [4.003, 6.133, -15.912], [6.912, 0.917, -15.91], [1.332, 0.791, -15.711], [-3.118, 8.22, -15.515], [-0.732, 9.497, -15.554], [0.994, 4.137, -15.4], [5.427, 8.205, -15.3], [6.969, 4.269, -15.225], [9.721, 0.485, -15.157], [3.848, 1.888, -14.679], [1.638, 8.724, -14.401], [2.541, 5.888, -13.885], [7.861, 2.021, -13.851], [-2.367, 6.088, -13.871], [-0.406, 7.64, -13.755], [5.282, 5.874, -13.762], [7.154, 7.315, -13.71], [-0.189, 2.237, -13.644], [3.732, 8.026, -13.576], [5.738, 0.806, -13.566], [3.888, 3.942, -13.514], [-2.018, 3.749, -13.508], [-4.92, 9.579, -13.224], [0.074, 5.276, -13.125], [2.061, 1.578, -13.095], [-0.009, 9.075, -11.838], [3.82, 2.273, -11.71], [1.903, 5.555, -11.449], [7.74, 2.28, -11.434], [5.759, 5.562, -11.421], [-1.892, 5.592, -11.393], [3.826, 8.814, -11.336], [-3.808, 8.878, -11.266], [-0.049, 2.266, -11.257], [0.025, 6.895, -10.73], [3.928, 0.068, -10.699], [7.644, 0.022, -10.688], [5.739, 3.316, -10.696], [1.998, 3.311, -10.612], [5.747, 9.981, -10.59], [7.68, 6.643, -10.587], [3.844, 6.618, -10.522], [9.585, 3.391, -10.5], [0.007, 6.684, -8.323], [-1.887, 9.993, -8.307], [5.776, 3.328, -8.311], [1.922, 9.999, -8.3], [1.954, 3.314, -8.246], [-3.84, 6.662, -8.23], [5.762, 9.99, -8.216], [3.829, 6.643, -8.19], [-1.924, 3.356, -8.168], [0.031, 4.467, -7.479], [5.783, 1.118, -7.475], [1.946, 1.089, -7.474], [-1.905, 7.78, -7.475], [1.909, 7.787, -7.466], [9.605, 1.11, -7.458], [5.765, 7.767, -7.454], [3.867, 4.418, -7.45], [7.671, 4.445, -7.448], [7.693, 4.442, -5.104], [5.77, 7.773, -5.104], [9.616, 1.11, -5.104], [0.0, 4.442, -5.104], [-1.923, 7.773, -5.104], [1.923, 1.11, -5.104], [3.846, 4.442, -5.104], [1.923, 7.773, -5.104], [5.77, 1.11, -5.104], [-1.923, 5.552, -4.318], [-3.846, 8.883, -4.318], [0.0, 2.221, -4.318], [1.923, 5.552, -4.318], [0.0, 8.883, -4.318], [3.846, 2.221, -4.318], [5.77, 5.552, -4.318], [3.846, 8.883, -4.318], [7.693, 2.221, -4.318], [-1.923, 5.552, -1.963], [-3.846, 8.883, -1.963], [0.0, 2.221, -1.963], [1.923, 5.552, -1.963], [0.0, 8.883, -1.963], [3.846, 2.221, -1.963], [5.77, 5.552, -1.963], [3.846, 8.883, -1.963], [7.693, 2.221, -1.963], [0.0, 6.662, -1.178], [-1.923, 9.993, -1.178], [1.923, 3.331, -1.178], [3.846, 6.662, -1.178], [1.923, 9.993, -1.178], [5.77, 3.331, -1.178], [-3.846, 6.662, -1.178], [0.0, 0.0, -1.178], [-1.923, 3.331, -1.178], [0.0, 6.662, 1.178], [-1.923, 9.993, 1.178], [1.923, 3.331, 1.178], [3.846, 6.662, 1.178], [1.923, 9.993, 1.178], [5.77, 3.331, 1.178], [-3.846, 6.662, 1.178], [5.77, 9.993, 1.178], [-1.923, 3.331, 1.178], [1.923, 7.773, 1.963], [5.77, 1.11, 1.963], [3.846, 4.442, 1.963], [5.77, 7.773, 1.963], [9.616, 1.11, 1.963], [7.693, 4.442, 1.963], [-1.923, 7.773, 1.963], [1.923, 1.11, 1.963], [0.0, 4.442, 1.963], [1.923, 7.773, 4.318], [5.77, 1.11, 4.318], [3.846, 4.442, 4.318], [5.77, 7.773, 4.318], [9.616, 1.11, 4.318], [7.693, 4.442, 4.318], [-1.923, 7.773, 4.318], [1.923, 1.11, 4.318], [0.0, 4.442, 4.318], [3.846, 8.883, 5.104], [7.693, 2.221, 5.104], [5.77, 5.552, 5.104], [-3.846, 8.883, 5.104], [0.0, 2.221, 5.104], [-1.923, 5.552, 5.104], [0.0, 8.883, 5.104], [3.846, 2.221, 5.104], [1.923, 5.552, 5.104], [5.76, 5.606, 7.385], [3.775, 8.948, 7.442], [-0.04, 8.864, 7.429], [1.906, 5.512, 7.473], [0.031, 2.229, 7.491], [-1.988, 5.557, 7.496], [-3.825, 8.91, 7.476], [3.912, 2.186, 7.503], [7.696, 2.187, 7.516], [3.818, 6.708, 8.1], [-0.02, 6.644, 8.203], [5.815, 3.425, 8.22], [-0.015, -0.009, 8.223], [-1.9, 3.326, 8.262], [1.991, 3.283, 8.295], [7.608, 6.707, 8.308], [1.81, 9.939, 8.389], [-1.9, 9.956, 8.405], [4.318, 6.954, 10.337], [5.537, 9.212, 10.427], [6.751, 7.103, 10.502], [5.998, 3.996, 10.506], [0.189, 6.933, 10.521], [1.029, 9.239, 10.58], [-1.753, 3.441, 10.614], [2.327, 3.093, 10.637], [4.43, -0.012, 10.82], [8.079, 5.21, 10.942], [3.374, 9.517, 11.371], [3.965, 4.918, 11.494], [4.699, 2.279, 11.533], [6.898, 1.403, 11.533], [1.302, 5.143, 11.694], [-1.18, 5.46, 11.899], [0.214, 2.902, 11.948], [2.322, 1.028, 11.956], [2.585, 7.307, 11.997], [9.102, 1.867, 12.202], [-4.286, 8.713, 12.271], [11.169, 0.015, 12.786], [-3.732, 6.471, 13.012], [-2.057, 8.958, 13.119], [5.489, 5.875, 13.121], [0.727, 8.836, 13.432], [4.33, 7.948, 13.571], [2.361, 3.388, 13.722], [8.033, 3.889, 13.81], [4.449, 1.158, 13.822], [0.753, 6.105, 13.864], [6.832, 1.452, 13.923], [-0.783, 2.091, 14.124], [-1.596, 6.778, 14.111], [5.018, 3.759, 14.131], [2.524, 6.458, 15.34], [0.737, 2.9, 15.822], [11.231, 0.375, 15.719], [-3.157, 5.747, 15.849], [-4.627, 8.107, 15.772], [-1.85, 8.303, 15.954], [4.115, 8.023, 15.92], [9.54, 2.993, 15.967], [5.275, 0.664, 16.038], [0.986, 8.074, 16.073], [2.884, 4.39, 16.198], [8.318, 0.45, 16.015], [2.539, 0.86, 16.118], [6.807, 3.077, 16.189], [5.417, 5.445, 16.222], [-0.366, 5.389, 16.238], [-4.68, 9.766, 18.264], [-1.837, 4.691, 18.35], [1.068, 9.72, 18.302], [4.015, 4.806, 18.549], [-1.81, 9.791, 18.35], [1.14, 4.74, 18.376], [4.027, 9.713, 18.272], [6.903, 4.783, 18.418], [-0.366, 2.224, 18.33], [-3.168, 7.239, 18.411], [5.33, 2.294, 18.358], [2.553, 7.245, 18.364], [2.513, 2.338, 18.373], [-0.372, 7.253, 18.332], [8.278, 2.196, 18.348], [5.505, 7.274, 18.33], [9.747, 1.404, 20.579], [6.923, 6.46, 20.73], [3.939, 1.425, 20.691], [1.077, 6.414, 20.639], [1.101, 1.432, 20.67], [-1.718, 6.411, 20.625], [6.802, 1.348, 20.589], [4.036, 6.493, 20.709], [8.295, 3.887, 20.671], [5.46, 8.904, 20.711], [2.515, 3.911, 20.751], [-0.432, 8.889, 20.717], [-0.358, 3.926, 20.661], [-3.234, 8.976, 20.632], [5.443, 3.928, 20.725], [2.54, 8.923, 20.597]]}, "structure_relaxed_in_r2scan": {"lattice_angstrom": [[11.539, 0.0, 0.0], [-5.77, 9.993, 0.0], [-1.557, -1.946, 40.62]], "species": ["In", "In", "Pt", "Pt", "Pt", "Pt", "In", "Pt", "In", "Pt", "Pt", "Pt", "Pt", "Pt", "Pt", "Si", "Si", "Si", "In", "Pt", "Pt", "In", "Pt", "In", "In", "Pt", "Pt", "Pt", "Pt", "Pt", "Si", "Pt", "Si", "Pt", "Si", "Si", "Si", "Si", "Pt", "Pt", "Si", "Pt", "Pt", "Si", "Si", "Si", "Si", "Si", "Si", "Si", "Si", "Si", "Si", "Si", "Si", "Si", "Si", "Si", "Si", "Si", "Si", "Si", "Si", "Si", "Si", "Si", "Si", "Si", "Si", "Si", "Si", "Si", "Si", "Si", "Si", "Si", "Si", "Si", "Si", "Si", "Si", "Si", "Si", "Si", "Si", "Si", "Si", "Si", "Si", "Si", "Si", "Si", "Si", "Si", "Si", "Si", "Si", "Si", "Si", "Si", "Si", "Si", "Si", "Si", "Si", "Si", "Si", "Si", "Si", "Si", "Si", "Si", "Si", "Si", "Si", "Si", "Si", "Si", "Si", "Si", "Si", "Si", "Si", "Si", "Si", "Si", "Si", "Si", "Si", "Si", "Si", "Si", "Si", "Si", "Si", "Si", "Si", "Si", "Si", "Si", "Si", "Si", "Si", "Si", "Si", "Si", "Si", "Si", "Si", "Si", "Si", "Si", "Si", "Si", "Si", "Si", "Si", "Si", "Si", "Si", "Si", "Si", "Si", "Si", "Si", "Si", "Si", "Si", "Si", "Pt", "Si", "Si", "Pt", "Si", "Si", "Si", "Si", "Si", "Pt", "Pt", "Si", "Si", "Pt", "Pt", "Pt", "Pt", "Pt", "Si", "Pt", "Pt", "Pt", "Si", "In", "Si", "In", "In", "Si", "Pt", "Pt", "Si", "Si", "Pt", "Si", "Pt", "Pt", "Pt", "In", "Pt", "Pt", "Pt", "Pt", "Pt", "Pt", "In", "In", "Pt", "In", "In", "Pt", "Pt", "Pt", "Pt", "Pt", "Pt", "Pt", "Pt", "In", "In", "In", "In", "Pt", "Pt", "Pt", "Pt", "Pt", "Pt", "Pt", "Pt", "Pt", "Pt", "Pt", "Pt", "In", "In", "In", "In", "Pt", "Pt", "Pt", "Pt"], "cartesian_positions_angstrom": [[6.973, 7.518, -17.688], [9.892, 2.569, -17.798], [-1.36, 7.683, -17.663], [1.211, 2.526, -17.655], [4.059, 7.628, -17.643], [8.369, 4.861, -17.658], [1.274, 7.504, -17.745], [3.201, 0.025, -17.494], [4.114, 2.563, -17.54], [11.151, 0.074, -17.514], [8.389, 0.04, -17.607], [-0.284, 5.037, -17.648], [6.887, 2.469, -17.481], [5.539, 5.001, -17.53], [2.607, 5.03, -17.523], [-1.849, 5.983, -16.105], [4.106, 6.033, -15.926], [6.99, 0.786, -15.868], [1.455, 0.714, -15.658], [-3.048, 8.05, -15.529], [-0.583, 9.298, -15.531], [1.038, 4.121, -15.451], [5.493, 8.266, -15.269], [6.965, 4.231, -15.294], [9.82, 0.669, -15.124], [3.991, 1.819, -14.659], [2.297, 8.373, -15.244], [2.656, 5.791, -13.925], [7.761, 2.016, -13.891], [-2.569, 5.808, -13.844], [0.492, 7.872, -13.848], [5.39, 5.901, -13.735], [7.223, 7.455, -13.632], [-0.032, 2.303, -13.686], [3.881, 7.914, -13.551], [5.768, 0.634, -13.58], [4.021, 3.874, -13.436], [-2.007, 3.566, -13.457], [-4.894, 9.678, -13.105], [0.065, 5.578, -13.381], [2.214, 1.615, -13.09], [-0.083, 9.035, -11.782], [3.804, 2.353, -11.567], [1.819, 5.574, -11.514], [7.703, 2.275, -11.476], [5.747, 5.607, -11.371], [-1.976, 5.644, -11.443], [3.774, 8.811, -11.356], [-3.755, 8.917, -11.179], [-0.095, 2.313, -11.287], [-0.036, 6.872, -10.687], [3.938, 0.164, -10.556], [7.575, 0.011, -10.737], [5.766, 3.356, -10.648], [1.907, 3.366, -10.624], [5.706, 10.022, -10.633], [7.653, 6.685, -10.52], [3.768, 6.609, -10.536], [9.543, 3.427, -10.535], [-0.03, 6.679, -8.301], [-1.924, 10.013, -8.228], [5.781, 3.342, -8.282], [1.88, 9.989, -8.332], [1.924, 3.334, -8.26], [-3.859, 6.68, -8.187], [5.733, 9.996, -8.243], [3.796, 6.647, -8.199], [-1.945, 3.362, -8.195], [0.002, 4.465, -7.475], [5.77, 1.129, -7.464], [1.902, 1.113, -7.471], [-1.926, 7.79, -7.454], [1.881, 7.788, -7.468], [9.571, 1.114, -7.484], [5.732, 7.774, -7.457], [3.849, 4.423, -7.456], [7.668, 4.458, -7.436], [7.693, 4.442, -5.104], [5.77, 7.773, -5.104], [9.616, 1.11, -5.104], [0.0, 4.442, -5.104], [-1.923, 7.773, -5.104], [1.923, 1.11, -5.104], [3.846, 4.442, -5.104], [1.923, 7.773, -5.104], [5.77, 1.11, -5.104], [-1.923, 5.552, -4.318], [-3.846, 8.883, -4.318], [0.0, 2.221, -4.318], [1.923, 5.552, -4.318], [0.0, 8.883, -4.318], [3.846, 2.221, -4.318], [5.77, 5.552, -4.318], [3.846, 8.883, -4.318], [7.693, 2.221, -4.318], [-1.923, 5.552, -1.963], [-3.846, 8.883, -1.963], [0.0, 2.221, -1.963], [1.923, 5.552, -1.963], [0.0, 8.883, -1.963], [3.846, 2.221, -1.963], [5.77, 5.552, -1.963], [3.846, 8.883, -1.963], [7.693, 2.221, -1.963], [0.0, 6.662, -1.178], [-1.923, 9.993, -1.178], [1.923, 3.331, -1.178], [3.846, 6.662, -1.178], [1.923, 9.993, -1.178], [5.77, 3.331, -1.178], [-3.846, 6.662, -1.178], [0.0, 0.0, -1.178], [-1.923, 3.331, -1.178], [0.0, 6.662, 1.178], [-1.923, 9.993, 1.178], [1.923, 3.331, 1.178], [3.846, 6.662, 1.178], [1.923, 9.993, 1.178], [5.77, 3.331, 1.178], [-3.846, 6.662, 1.178], [5.77, 9.993, 1.178], [-1.923, 3.331, 1.178], [1.923, 7.773, 1.963], [5.77, 1.11, 1.963], [3.846, 4.442, 1.963], [5.77, 7.773, 1.963], [9.616, 1.11, 1.963], [7.693, 4.442, 1.963], [-1.923, 7.773, 1.963], [1.923, 1.11, 1.963], [0.0, 4.442, 1.963], [1.923, 7.773, 4.318], [5.77, 1.11, 4.318], [3.846, 4.442, 4.318], [5.77, 7.773, 4.318], [9.616, 1.11, 4.318], [7.693, 4.442, 4.318], [-1.923, 7.773, 4.318], [1.923, 1.11, 4.318], [0.0, 4.442, 4.318], [3.846, 8.883, 5.104], [7.693, 2.221, 5.104], [5.77, 5.552, 5.104], [-3.846, 8.883, 5.104], [0.0, 2.221, 5.104], [-1.923, 5.552, 5.104], [0.0, 8.883, 5.104], [3.846, 2.221, 5.104], [1.923, 5.552, 5.104], [5.757, 5.612, 7.38], [3.781, 8.968, 7.449], [-0.036, 8.873, 7.421], [1.905, 5.537, 7.482], [0.037, 2.244, 7.486], [-2.011, 5.567, 7.499], [-3.828, 8.911, 7.47], [3.909, 2.199, 7.499], [7.697, 2.189, 7.527], [3.824, 6.729, 8.094], [-0.047, 6.655, 8.198], [5.812, 3.431, 8.205], [-0.004, 0.014, 8.217], [-1.897, 3.335, 8.256], [1.989, 3.309, 8.273], [7.589, 6.719, 8.307], [1.808, 9.948, 8.376], [-1.901, 9.963, 8.362], [4.347, 6.978, 10.328], [5.644, 9.271, 10.45], [6.758, 7.097, 10.522], [5.962, 3.926, 10.496], [0.21, 6.946, 10.518], [1.082, 9.245, 10.607], [-1.758, 3.437, 10.6], [2.329, 3.085, 10.593], [4.396, -0.014, 10.756], [8.039, 5.141, 10.968], [3.446, 9.451, 11.355], [3.961, 4.919, 11.47], [4.625, 2.239, 11.5], [6.872, 1.433, 11.596], [1.317, 5.108, 11.76], [-1.163, 5.491, 11.858], [0.237, 2.947, 11.933], [2.217, 0.907, 11.715], [2.561, 7.268, 11.976], [9.128, 1.844, 12.184], [-4.309, 8.673, 12.348], [11.116, -0.068, 12.873], [-3.69, 6.439, 13.017], [-2.055, 9.028, 13.135], [5.51, 5.821, 13.098], [0.762, 8.866, 13.452], [4.331, 7.88, 13.563], [2.455, 3.208, 13.695], [8.128, 3.885, 13.857], [4.562, 1.15, 13.9], [0.699, 6.176, 13.851], [6.917, 1.45, 13.97], [-0.73, 2.07, 14.095], [-1.616, 6.835, 14.135], [5.082, 3.723, 14.105], [2.488, 6.38, 15.342], [0.804, 2.85, 15.763], [11.211, 0.349, 15.746], [-3.138, 5.767, 15.894], [-4.641, 8.101, 15.886], [-1.817, 8.325, 15.972], [4.071, 7.972, 15.879], [9.617, 2.948, 15.962], [5.349, 0.667, 16.113], [1.008, 8.048, 16.077], [2.929, 4.349, 16.21], [8.355, 0.436, 16.1], [2.589, 0.838, 16.185], [6.879, 3.063, 16.216], [5.456, 5.393, 16.213], [-0.341, 5.328, 16.23], [-4.665, 9.748, 18.292], [-1.824, 4.683, 18.332], [1.092, 9.674, 18.344], [4.048, 4.812, 18.568], [-1.77, 9.79, 18.411], [1.193, 4.739, 18.369], [4.042, 9.67, 18.314], [6.932, 4.818, 18.436], [-0.323, 2.194, 18.304], [-3.16, 7.266, 18.445], [5.368, 2.311, 18.391], [2.588, 7.239, 18.399], [2.553, 2.339, 18.426], [-0.373, 7.246, 18.321], [8.313, 2.183, 18.371], [5.496, 7.24, 18.342], [9.79, 1.393, 20.582], [6.955, 6.472, 20.796], [3.992, 1.425, 20.726], [1.1, 6.421, 20.606], [1.132, 1.407, 20.706], [-1.717, 6.406, 20.614], [6.812, 1.328, 20.591], [4.061, 6.516, 20.756], [8.31, 3.88, 20.663], [5.484, 8.894, 20.743], [2.532, 3.923, 20.768], [-0.408, 8.872, 20.775], [-0.352, 3.874, 20.598], [-3.2, 8.957, 20.693], [5.488, 3.929, 20.736], [2.544, 8.913, 20.655]]}}, {"contact_face": "(110)", "contact_strains_percent": [4.8, -6.1], "area_angstrom2": 89.7, "formula": "In15Pt59Si108", "electron_barrier_eV": 0.74, "hole_barrier_eV": 0.38, "interface_energy_J_per_m2": -1.34, "k_mesh": [4, 2, 1], "largest_force_eV_per_angstrom": 0.068, "relaxation_settled": true, "thickest_mixed_layer_angstrom": 4.0, "contact_atoms": 74, "contact_atoms_over_3.6_angstrom_from_the_semiconductors": 26, "structure_from_the_learned_potential": {"lattice_angstrom": [[0.0, 6.662, 0.0], [-13.463, -3.331, 0.0], [-4.148, -3.848, 37.351]], "species": ["Pt", "Pt", "Pt", "Pt", "Pt", "Pt", "Pt", "Pt", "In", "In", "In", "In", "Pt", "Si", "Si", "Pt", "Si", "Pt", "Pt", "Pt", "Si", "Pt", "Pt", "Si", "Si", "Si", "Pt", "Si", "Pt", "Si", "Pt", "Pt", "Si", "Pt", "Pt", "Si", "Si", "Pt", "Si", "Si", "Si", "Si", "Si", "Si", "Si", "Si", "Si", "Si", "Si", "Si", "Si", "Si", "Si", "Si", "Si", "Si", "Si", "Si", "Si", "Si", "Si", "Si", "Si", "Si", "Si", "Si", "Si", "Si", "Si", "Si", "Si", "Si", "Si", "Si", "Si", "Si", "Si", "Si", "Si", "Si", "Si", "Si", "Si", "Si", "Si", "Si", "Si", "Si", "Si", "Si", "Si", "Si", "Si", "Si", "Si", "Si", "Si", "Si", "Si", "Si", "Si", "Si", "Si", "Si", "Si", "Si", "Si", "Si", "Si", "Si", "Si", "Si", "Si", "Si", "Si", "Si", "Si", "Si", "Si", "Si", "Si", "Si", "Si", "Si", "Pt", "Si", "Si", "Pt", "Pt", "Pt", "Si", "Si", "Pt", "Pt", "Si", "Pt", "Si", "Si", "Pt", "Pt", "Pt", "Si", "Pt", "Si", "Pt", "In", "Pt", "Pt", "In", "In", "Si", "Pt", "Pt", "Pt", "Pt", "Pt", "Pt", "Pt", "Pt", "Pt", "Pt", "Pt", "In", "In", "In", "In", "Pt", "Pt", "Pt", "Pt", "Pt", "Pt", "Pt", "Pt", "Pt", "Pt", "Pt", "Pt", "In", "In", "In", "In"], "cartesian_positions_angstrom": [[-0.099, 4.795, -15.941], [-6.955, -0.233, -16.086], [-8.572, 1.878, -15.995], [-11.963, -0.633, -15.816], [-1.852, 0.204, -15.866], [-3.479, 2.29, -15.913], [-5.296, 4.355, -15.944], [-10.206, 4.002, -15.784], [-10.918, 1.58, -14.652], [-4.552, 0.002, -14.692], [-0.941, 2.576, -14.519], [-7.735, 4.151, -14.582], [-2.808, 4.614, -14.148], [-4.826, 2.99, -14.119], [-0.616, 5.88, -13.959], [-6.689, 1.533, -14.044], [-11.379, -1.783, -13.836], [-9.4, -0.544, -13.375], [-2.333, 0.66, -13.118], [-12.088, 2.888, -12.606], [-10.113, 1.388, -11.957], [0.163, 2.143, -12.055], [-3.806, 3.098, -11.924], [-5.533, 1.398, -11.972], [-2.664, 5.192, -11.759], [-0.212, 4.418, -11.768], [-7.748, 2.166, -11.496], [-8.336, -2.057, -11.767], [-10.642, -0.548, -10.667], [-5.852, 3.651, -10.703], [-3.717, 0.398, -10.751], [-6.405, -0.746, -11.175], [-1.94, 2.235, -10.621], [-10.018, 3.379, -10.594], [-0.984, -0.07, -10.481], [-12.199, -2.501, -10.364], [-8.374, 0.179, -10.288], [-12.27, 1.585, -9.914], [-3.863, -0.003, -8.43], [-11.351, -0.056, -8.364], [-5.762, 3.365, -8.329], [-1.913, 3.214, -8.354], [-7.704, 0.043, -8.076], [-9.616, 3.364, -8.278], [-0.051, 6.632, -8.231], [0.035, 4.341, -7.601], [-3.813, 4.444, -7.54], [-5.723, 1.138, -7.493], [-9.609, 1.175, -7.392], [-7.684, 4.442, -7.457], [-1.993, 1.062, -7.428], [-11.545, -2.231, -7.436], [-7.693, 4.442, -5.104], [-3.846, 4.442, -5.104], [-5.77, 1.11, -5.104], [0.0, 4.442, -5.104], [-1.923, 1.11, -5.104], [-9.616, 1.11, -5.104], [-11.539, -2.221, -5.104], [-5.77, -1.11, -4.318], [-1.923, 5.552, -4.318], [-3.846, 2.221, -4.318], [-11.539, 2.221, -4.318], [0.0, 2.221, -4.318], [-7.693, 2.221, -4.318], [-9.616, -1.11, -4.318], [-5.77, -1.11, -1.963], [-1.923, 5.552, -1.963], [-3.846, 2.221, -1.963], [-11.539, 2.221, -1.963], [0.0, 2.221, -1.963], [-7.693, 2.221, -1.963], [-9.616, -1.11, -1.963], [-3.846, 0.0, -1.178], [0.0, 6.662, -1.178], [-1.923, 3.331, -1.178], [-9.616, 3.331, -1.178], [-11.539, 0.0, -1.178], [-5.77, 3.331, -1.178], [-7.693, 0.0, -1.178], [-3.846, 0.0, 1.178], [0.0, 6.662, 1.178], [-1.923, 3.331, 1.178], [-9.616, 3.331, 1.178], [-11.539, 0.0, 1.178], [-5.77, 3.331, 1.178], [-7.693, 0.0, 1.178], [-1.923, 1.11, 1.963], [-11.539, -2.221, 1.963], [0.0, 4.442, 1.963], [-7.693, 4.442, 1.963], [-9.616, 1.11, 1.963], [-3.846, 4.442, 1.963], [-5.77, 1.11, 1.963], [-1.923, 1.11, 4.318], [-11.539, -2.221, 4.318], [0.0, 4.442, 4.318], [-7.693, 4.442, 4.318], [-9.616, 1.11, 4.318], [-3.846, 4.442, 4.318], [-5.77, 1.11, 4.318], [0.0, 2.221, 5.104], [-9.616, -1.11, 5.104], [-11.539, 2.221, 5.104], [-5.77, -1.11, 5.104], [-7.693, 2.221, 5.104], [-1.923, 5.552, 5.104], [-3.846, 2.221, 5.104], [-11.616, 2.249, 7.403], [-9.647, -1.149, 7.438], [-3.802, 2.208, 7.419], [0.019, 2.235, 7.465], [-7.718, 2.165, 7.516], [-1.912, 5.586, 7.504], [-5.784, -1.132, 7.536], [-9.696, 3.294, 8.206], [-11.456, 0.088, 8.294], [-3.856, 0.018, 8.299], [-1.89, 3.353, 8.28], [-5.732, 3.259, 8.256], [-7.774, -0.072, 8.324], [-13.447, -3.282, 8.374], [-12.79, -0.751, 10.254], [-10.504, 3.119, 10.423], [-10.876, 0.656, 10.606], [-5.094, 2.526, 10.425], [-8.56, -0.072, 10.604], [-4.152, 0.305, 10.617], [-1.517, 3.54, 10.609], [-12.934, 3.629, 10.703], [-3.694, 4.539, 11.112], [-2.079, 1.361, 11.146], [-6.772, 1.185, 11.564], [-9.582, -1.82, 11.82], [-13.07, 1.282, 11.798], [-1.821, 5.847, 12.051], [-5.661, -0.773, 12.185], [-8.007, 3.158, 12.234], [-5.659, 3.586, 12.501], [-9.207, 0.821, 12.921], [-11.296, 2.739, 12.782], [-12.468, -1.926, 13.103], [-1.44, 1.578, 13.464], [-3.185, -0.046, 13.9], [-11.786, 0.172, 13.847], [-3.488, 3.253, 14.262], [-5.24, -1.162, 14.428], [-8.964, 3.394, 14.326], [-6.967, 1.011, 14.434], [-0.269, 5.583, 14.403], [-9.677, -0.951, 14.5], [-6.061, 3.162, 15.704], [-12.745, -2.052, 15.475], [-1.019, 3.31, 15.614], [-4.31, 1.066, 15.721], [-7.729, -1.263, 15.765], [-11.141, 2.403, 15.588], [-2.651, 5.452, 15.843], [-3.486, 3.207, 17.24], [-0.122, 5.707, 17.14], [-6.806, 0.821, 17.243], [-10.26, -1.78, 16.749], [-1.778, 1.139, 17.098], [-11.916, 0.257, 17.008], [-5.137, 5.351, 17.252], [-8.58, 2.768, 17.025], [-12.7, -1.984, 18.44], [-9.393, 0.456, 18.408], [-2.591, 5.512, 18.66], [-5.969, 3.019, 18.644], [-0.921, 3.438, 18.549], [-11.038, 2.58, 18.394], [-4.272, 0.942, 18.608], [-7.659, -1.549, 18.539], [-1.74, 1.185, 19.95], [-11.874, 0.286, 19.874], [-5.125, 5.299, 20.016], [-8.538, 2.806, 19.846], [-0.112, 5.713, 20.043], [-10.21, -1.793, 19.88], [-3.42, 3.248, 20.128], [-6.853, 0.728, 20.059]]}, "structure_relaxed_in_r2scan": {"lattice_angstrom": [[0.0, 6.662, 0.0], [-13.463, -3.331, 0.0], [-4.182, -3.816, 37.38]], "species": ["Pt", "Pt", "Pt", "Pt", "Pt", "Pt", "Pt", "Pt", "In", "In", "In", "In", "Pt", "Si", "Si", "Pt", "Si", "Pt", "Pt", "Pt", "Si", "Pt", "Pt", "Si", "Si", "Si", "Pt", "Si", "Pt", "Si", "Pt", "Pt", "Si", "Pt", "Pt", "Si", "Si", "Pt", "Si", "Si", "Si", "Si", "Si", "Si", "Si", "Si", "Si", "Si", "Si", "Si", "Si", "Si", "Si", "Si", "Si", "Si", "Si", "Si", "Si", "Si", "Si", "Si", "Si", "Si", "Si", "Si", "Si", "Si", "Si", "Si", "Si", "Si", "Si", "Si", "Si", "Si", "Si", "Si", "Si", "Si", "Si", "Si", "Si", "Si", "Si", "Si", "Si", "Si", "Si", "Si", "Si", "Si", "Si", "Si", "Si", "Si", "Si", "Si", "Si", "Si", "Si", "Si", "Si", "Si", "Si", "Si", "Si", "Si", "Si", "Si", "Si", "Si", "Si", "Si", "Si", "Si", "Si", "Si", "Si", "Si", "Si", "Si", "Si", "Si", "Pt", "Si", "Si", "Pt", "Pt", "Pt", "Si", "Si", "Pt", "Pt", "Si", "Pt", "Si", "Si", "Pt", "Pt", "Pt", "Si", "Pt", "Si", "Pt", "In", "Pt", "Pt", "In", "In", "Si", "Pt", "Pt", "Pt", "Pt", "Pt", "Pt", "Pt", "Pt", "Pt", "Pt", "Pt", "In", "In", "In", "In", "Pt", "Pt", "Pt", "Pt", "Pt", "Pt", "Pt", "Pt", "Pt", "Pt", "Pt", "Pt", "In", "In", "In", "In"], "cartesian_positions_angstrom": [[-0.047, 4.748, -15.913], [-6.902, -0.247, -16.176], [-8.532, 1.835, -16.067], [-11.938, -0.701, -15.86], [-1.836, 0.143, -15.859], [-3.451, 2.27, -15.901], [-5.27, 4.314, -15.97], [-10.199, 3.892, -16.041], [-10.808, 1.472, -14.677], [-4.56, -0.008, -14.699], [-0.899, 2.556, -14.521], [-7.789, 4.199, -14.673], [-2.845, 4.632, -14.153], [-4.841, 2.954, -14.137], [-0.53, 5.809, -13.93], [-6.719, 1.508, -14.072], [-10.98, -1.816, -14.05], [-9.236, -0.462, -13.161], [-2.243, 0.606, -13.129], [-11.956, 3.094, -12.769], [-10.175, 1.458, -11.812], [-0.158, 2.175, -11.899], [-3.834, 3.106, -11.942], [-5.552, 1.378, -12.033], [-2.752, 5.219, -11.735], [-0.26, 4.485, -11.752], [-7.72, 2.11, -11.428], [-8.126, -2.137, -11.792], [-10.739, -0.522, -10.61], [-5.841, 3.643, -10.679], [-3.748, 0.447, -10.743], [-6.389, -0.718, -11.082], [-2.083, 2.28, -10.489], [-9.93, 3.517, -10.618], [-1.047, -0.108, -10.442], [-12.217, -2.494, -10.558], [-8.444, 0.109, -10.291], [-12.18, 1.749, -10.113], [-3.856, 0.005, -8.397], [-11.423, -0.02, -8.346], [-5.765, 3.362, -8.308], [-1.916, 3.245, -8.289], [-7.721, 0.024, -8.067], [-9.629, 3.354, -8.272], [-0.065, 6.622, -8.238], [0.036, 4.364, -7.544], [-3.824, 4.451, -7.522], [-5.736, 1.129, -7.501], [-9.632, 1.164, -7.405], [-7.697, 4.423, -7.459], [-1.981, 1.072, -7.41], [-11.563, -2.225, -7.457], [-7.693, 4.442, -5.104], [-3.846, 4.442, -5.104], [-5.77, 1.11, -5.104], [0.0, 4.442, -5.104], [-1.923, 1.11, -5.104], [-9.616, 1.11, -5.104], [-11.539, -2.221, -5.104], [-5.77, -1.11, -4.318], [-1.923, 5.552, -4.318], [-3.846, 2.221, -4.318], [-11.539, 2.221, -4.318], [0.0, 2.221, -4.318], [-7.693, 2.221, -4.318], [-9.616, -1.11, -4.318], [-5.77, -1.11, -1.963], [-1.923, 5.552, -1.963], [-3.846, 2.221, -1.963], [-11.539, 2.221, -1.963], [0.0, 2.221, -1.963], [-7.693, 2.221, -1.963], [-9.616, -1.11, -1.963], [-3.846, 0.0, -1.178], [0.0, 6.662, -1.178], [-1.923, 3.331, -1.178], [-9.616, 3.331, -1.178], [-11.539, 0.0, -1.178], [-5.77, 3.331, -1.178], [-7.693, 0.0, -1.178], [-3.846, 0.0, 1.178], [0.0, 6.662, 1.178], [-1.923, 3.331, 1.178], [-9.616, 3.331, 1.178], [-11.539, 0.0, 1.178], [-5.77, 3.331, 1.178], [-7.693, 0.0, 1.178], [-1.923, 1.11, 1.963], [-11.539, -2.221, 1.963], [0.0, 4.442, 1.963], [-7.693, 4.442, 1.963], [-9.616, 1.11, 1.963], [-3.846, 4.442, 1.963], [-5.77, 1.11, 1.963], [-1.923, 1.11, 4.318], [-11.539, -2.221, 4.318], [0.0, 4.442, 4.318], [-7.693, 4.442, 4.318], [-9.616, 1.11, 4.318], [-3.846, 4.442, 4.318], [-5.77, 1.11, 4.318], [0.0, 2.221, 5.104], [-9.616, -1.11, 5.104], [-11.539, 2.221, 5.104], [-5.77, -1.11, 5.104], [-7.693, 2.221, 5.104], [-1.923, 5.552, 5.104], [-3.846, 2.221, 5.104], [-11.604, 2.254, 7.4], [-9.636, -1.156, 7.438], [-3.805, 2.204, 7.415], [0.033, 2.233, 7.455], [-7.708, 2.162, 7.52], [-1.904, 5.599, 7.511], [-5.772, -1.131, 7.533], [-9.681, 3.288, 8.217], [-11.438, 0.093, 8.277], [-3.851, 0.023, 8.287], [-1.884, 3.343, 8.217], [-5.724, 3.263, 8.256], [-7.758, -0.077, 8.32], [-13.429, -3.28, 8.362], [-12.801, -0.641, 10.277], [-10.507, 3.144, 10.442], [-10.853, 0.686, 10.572], [-5.075, 2.595, 10.444], [-8.559, -0.075, 10.593], [-4.157, 0.374, 10.632], [-1.535, 3.615, 10.547], [-12.918, 3.721, 10.69], [-3.721, 4.592, 10.958], [-2.074, 1.416, 11.107], [-6.731, 1.171, 11.545], [-9.495, -1.868, 11.811], [-13.098, 1.467, 11.579], [-1.866, 5.873, 12.033], [-5.648, -0.8, 12.153], [-8.024, 3.067, 12.263], [-5.7, 3.567, 12.564], [-9.219, 0.813, 12.882], [-11.361, 2.668, 12.807], [-12.459, -1.934, 13.146], [-1.451, 1.591, 13.423], [-3.119, -0.048, 13.976], [-11.662, 0.076, 14.007], [-3.497, 3.175, 14.332], [-5.186, -1.162, 14.389], [-8.967, 3.352, 14.337], [-7.004, 0.935, 14.456], [-0.264, 5.546, 14.34], [-9.595, -0.982, 14.495], [-6.042, 3.087, 15.661], [-12.773, -2.078, 15.507], [-0.981, 3.311, 15.572], [-4.319, 0.984, 15.79], [-7.686, -1.347, 15.782], [-11.147, 2.429, 15.587], [-2.648, 5.393, 15.879], [-3.5, 3.15, 17.297], [-0.114, 5.692, 17.112], [-6.833, 0.785, 17.26], [-10.223, -1.778, 16.764], [-1.787, 1.107, 17.06], [-11.886, 0.248, 16.983], [-5.164, 5.289, 17.254], [-8.58, 2.746, 17.047], [-12.71, -1.99, 18.419], [-9.396, 0.473, 18.442], [-2.627, 5.473, 18.673], [-6.004, 3.004, 18.664], [-0.928, 3.432, 18.48], [-11.052, 2.578, 18.371], [-4.322, 0.898, 18.641], [-7.695, -1.552, 18.564], [-1.784, 1.142, 19.87], [-11.879, 0.286, 19.828], [-5.176, 5.272, 20.031], [-8.542, 2.812, 19.863], [-0.117, 5.715, 20.023], [-10.205, -1.779, 19.871], [-3.478, 3.21, 20.153], [-6.858, 0.724, 20.092]]}}, {"contact_face": "(111)", "contact_strains_percent": [3.5, 3.5], "area_angstrom2": 89.7, "formula": "In17Pt52Si128", "electron_barrier_eV": 0.63, "hole_barrier_eV": 0.49, "interface_energy_J_per_m2": -0.83, "k_mesh": [4, 4, 1], "largest_force_eV_per_angstrom": 0.088, "relaxation_settled": true, "thickest_mixed_layer_angstrom": 7.4, "contact_atoms": 69, "contact_atoms_over_3.6_angstrom_from_the_semiconductors": 20, "structure_from_the_learned_potential": {"lattice_angstrom": [[-1.923, 9.993, 0.0], [-7.693, -6.662, 0.0], [1.149, 5.366, 41.558]], "species": ["Si", "Si", "In", "In", "In", "In", "Pt", "Pt", "Pt", "Pt", "Pt", "Pt", "Si", "Pt", "Si", "Pt", "Si", "Pt", "In", "In", "Si", "Si", "Si", "Si", "Pt", "Pt", "Pt", "Pt", "Pt", "Pt", "Si", "Si", "Pt", "Si", "Si", "Si", "Pt", "Si", "Si", "Pt", "Si", "Si", "Si", "Si", "Si", "Si", "Si", "Si", "Si", "Si", "Si", "Si", "Si", "Si", "Si", "Si", "Si", "Si", "Si", "Si", "Si", "Si", "Si", "Si", "Si", "Si", "Si", "Si", "Si", "Si", "Si", "Si", "Si", "Si", "Si", "Si", "Si", "Si", "Si", "Si", "Si", "Si", "Si", "Si", "Si", "Si", "Si", "Si", "Si", "Si", "Si", "Si", "Si", "Si", "Si", "Si", "Si", "Si", "Si", "Si", "Si", "Si", "Si", "Si", "Si", "Si", "Si", "Si", "Si", "Si", "Si", "Si", "Si", "Si", "Si", "Si", "Si", "Si", "Si", "Si", "Si", "Si", "Si", "Si", "Si", "Si", "Si", "Si", "Si", "Si", "Si", "Si", "Si", "Si", "Si", "Si", "Si", "Si", "Si", "Si", "Si", "Si", "Si", "Si", "Si", "Si", "Si", "Si", "Si", "Si", "Si", "Pt", "Pt", "Pt", "Pt", "Pt", "Pt", "Pt", "Pt", "Pt", "In", "Si", "Pt", "In", "Pt", "Pt", "Pt", "Pt", "In", "Pt", "In", "Pt", "In", "Pt", "Pt", "Pt", "Pt", "Pt", "Pt", "In", "In", "In", "Pt", "Pt", "Pt", "Pt", "Pt", "Pt", "Pt", "Pt", "Pt", "In", "In", "In", "Pt", "Pt", "Pt"], "cartesian_positions_angstrom": [[-3.769, 1.428, -18.115], [-1.769, 7.098, -18.129], [-1.096, 3.801, -17.639], [-5.511, -3.958, -17.499], [-6.63, 2.531, -17.509], [-4.545, 7.506, -17.328], [-1.929, 0.179, -17.321], [-7.421, -0.067, -16.862], [-9.418, 1.97, -16.374], [-4.94, -1.396, -16.442], [-2.663, 5.812, -16.226], [-4.594, 1.378, -15.91], [-0.409, 1.436, -16.004], [-7.827, 4.106, -15.77], [-3.741, 3.598, -15.566], [-5.416, 5.486, -15.377], [-6.967, -1.861, -15.403], [-1.355, 3.525, -14.91], [-2.446, 0.238, -14.623], [-8.422, 0.354, -14.314], [-4.433, -2.331, -14.311], [-3.727, 6.509, -14.145], [-5.45, 2.246, -13.812], [-7.177, 5.22, -13.653], [-7.786, -5.285, -13.587], [-7.709, 2.758, -13.446], [-3.827, 4.17, -13.197], [-6.67, -2.682, -13.194], [-4.535, 0.278, -12.846], [-2.61, -1.767, -12.725], [-2.27, 9.161, -12.479], [-1.432, 4.371, -12.475], [-2.382, 6.543, -12.081], [-3.839, 2.279, -11.684], [-5.65, 5.012, -11.704], [-6.197, -0.948, -11.614], [-1.975, 0.731, -11.423], [-7.627, 2.198, -11.174], [-6.924, -4.169, -11.089], [-4.951, -2.906, -10.72], [-8.111, 0.008, -10.633], [-3.821, -0.667, -10.62], [-4.354, 6.768, -10.619], [-1.5, 2.93, -10.574], [-5.645, 3.105, -10.388], [-7.467, -6.341, -10.393], [-5.691, -3.287, -8.444], [-3.867, -0.045, -8.297], [-7.772, -0.034, -8.284], [-3.895, 6.704, -8.279], [-1.892, 3.324, -8.268], [-5.748, 3.317, -8.111], [-7.686, -6.628, -8.113], [-7.644, -2.25, -7.498], [-5.804, 1.057, -7.481], [-3.81, 4.466, -7.475], [-7.667, 4.512, -7.459], [-1.954, 7.768, -7.464], [-1.97, 1.113, -7.458], [-3.867, -2.222, -7.422], [-7.693, -2.221, -5.104], [-1.923, 7.773, -5.104], [-5.77, 1.11, -5.104], [-7.693, 4.442, -5.104], [-1.923, 1.11, -5.104], [-3.846, 4.442, -5.104], [-3.846, -2.221, -5.104], [-5.77, -1.11, -4.318], [-7.693, 2.221, -4.318], [-3.846, 2.221, -4.318], [-5.77, 5.552, -4.318], [-7.693, -4.442, -4.318], [-1.923, 5.552, -4.318], [-1.923, -1.11, -4.318], [-5.77, -1.11, -1.963], [-7.693, 2.221, -1.963], [-3.846, 2.221, -1.963], [-5.77, 5.552, -1.963], [-7.693, -4.442, -1.963], [-1.923, 5.552, -1.963], [-1.923, -1.11, -1.963], [-3.846, 0.0, -1.178], [-5.77, 3.331, -1.178], [-1.923, 3.331, -1.178], [-3.846, 6.662, -1.178], [-5.77, -3.331, -1.178], [-7.693, 0.0, -1.178], [-1.923, 9.993, -1.178], [-3.846, 0.0, 1.178], [-5.77, 3.331, 1.178], [-1.923, 3.331, 1.178], [-3.846, 6.662, 1.178], [-5.77, -3.331, 1.178], [-7.693, 0.0, 1.178], [-1.923, 9.993, 1.178], [-1.923, 1.11, 1.963], [-3.846, 4.442, 1.963], [-7.693, -2.221, 1.963], [-1.923, 7.773, 1.963], [-3.846, -2.221, 1.963], [-5.77, 1.11, 1.963], [-7.693, 4.442, 1.963], [-1.923, 1.11, 4.318], [-3.846, 4.442, 4.318], [-7.693, -2.221, 4.318], [-1.923, 7.773, 4.318], [-3.846, -2.221, 4.318], [-5.77, 1.11, 4.318], [-7.693, 4.442, 4.318], [-7.693, -4.442, 5.104], [-1.923, 5.552, 5.104], [-5.77, -1.11, 5.104], [-7.693, 2.221, 5.104], [-1.923, -1.11, 5.104], [-3.846, 2.221, 5.104], [-5.77, 5.552, 5.104], [-5.776, -1.116, 7.45], [-1.929, 5.546, 7.453], [-5.755, 5.563, 7.456], [-3.868, 2.214, 7.46], [-1.922, -1.103, 7.463], [-7.72, 2.237, 7.47], [-7.696, -4.47, 7.473], [-7.699, 0.004, 8.212], [-1.933, 3.315, 8.222], [-5.767, -3.341, 8.226], [-3.856, -0.012, 8.244], [-5.789, 3.347, 8.244], [-3.83, 6.679, 8.26], [-1.949, 9.978, 8.347], [-7.694, 0.008, 10.55], [-1.945, 3.306, 10.566], [-5.75, -3.352, 10.57], [-3.87, -0.022, 10.597], [-5.814, 3.375, 10.598], [-3.791, 6.696, 10.623], [-1.974, 9.969, 10.762], [-7.688, -2.235, 11.266], [-5.784, 1.137, 11.308], [-3.851, 4.466, 11.326], [-3.831, -2.249, 11.401], [-7.741, 4.469, 11.457], [-2.032, 1.127, 11.478], [-1.847, 7.711, 11.548], [-7.66, -2.322, 13.583], [-5.84, 1.32, 13.626], [-3.79, 4.622, 13.651], [-3.763, -2.421, 13.766], [-2.523, 1.313, 13.81], [-7.918, 4.587, 13.815], [-1.394, 7.289, 13.909], [-8.107, -4.466, 14.578], [-4.18, -0.254, 14.683], [-5.799, 5.198, 14.691], [-7.042, -0.368, 14.794], [-7.502, 2.455, 14.854], [-4.26, 2.629, 14.803], [-1.837, 4.964, 14.854], [-5.806, -2.869, 14.919], [-3.651, 7.044, 14.91], [-0.573, -0.448, 15.082], [-2.99, -1.433, 16.438], [-2.087, 2.826, 16.643], [-5.975, 3.702, 17.064], [-5.275, -1.341, 17.208], [-8.685, 3.064, 17.388], [-7.072, 0.864, 17.304], [-8.035, -1.796, 17.222], [-6.64, -4.17, 17.249], [-5.342, 6.421, 17.338], [-4.294, 1.254, 17.337], [-1.72, 0.232, 17.444], [-2.44, 6.616, 17.384], [-7.721, -5.304, 19.492], [-3.824, 5.629, 19.543], [-5.639, 0.185, 19.618], [-6.692, 5.124, 19.398], [-8.491, -0.381, 19.597], [-2.865, 0.888, 19.727], [-1.89, 3.565, 19.28], [-3.717, -1.911, 19.5], [-7.522, 2.329, 19.672], [-6.533, -2.544, 19.53], [-2.735, 8.509, 19.406], [-4.739, 3.002, 19.519], [-3.053, 2.445, 21.973], [-4.928, -3.241, 21.819], [-8.965, 1.296, 21.891], [-7.958, -3.587, 21.742], [-4.075, 7.455, 21.742], [-5.941, 1.847, 21.898], [-5.054, 4.55, 21.985], [-6.872, -0.899, 21.925], [-1.21, 0.153, 21.788], [-2.253, 5.122, 21.801], [-4.058, -0.393, 21.92], [-8.042, 4.12, 21.766]]}, "structure_relaxed_in_r2scan": {"lattice_angstrom": [[-1.923, 9.993, 0.0], [-7.693, -6.662, 0.0], [1.165, 5.397, 41.557]], "species": ["Si", "Si", "In", "In", "In", "In", "Pt", "Pt", "Pt", "Pt", "Pt", "Pt", "Si", "Pt", "Si", "Pt", "Si", "Pt", "In", "In", "Si", "Si", "Si", "Si", "Pt", "Pt", "Pt", "Pt", "Pt", "Pt", "Si", "Si", "Pt", "Si", "Si", "Si", "Pt", "Si", "Si", "Pt", "Si", "Si", "Si", "Si", "Si", "Si", "Si", "Si", "Si", "Si", "Si", "Si", "Si", "Si", "Si", "Si", "Si", "Si", "Si", "Si", "Si", "Si", "Si", "Si", "Si", "Si", "Si", "Si", "Si", "Si", "Si", "Si", "Si", "Si", "Si", "Si", "Si", "Si", "Si", "Si", "Si", "Si", "Si", "Si", "Si", "Si", "Si", "Si", "Si", "Si", "Si", "Si", "Si", "Si", "Si", "Si", "Si", "Si", "Si", "Si", "Si", "Si", "Si", "Si", "Si", "Si", "Si", "Si", "Si", "Si", "Si", "Si", "Si", "Si", "Si", "Si", "Si", "Si", "Si", "Si", "Si", "Si", "Si", "Si", "Si", "Si", "Si", "Si", "Si", "Si", "Si", "Si", "Si", "Si", "Si", "Si", "Si", "Si", "Si", "Si", "Si", "Si", "Si", "Si", "Si", "Si", "Si", "Si", "Si", "Si", "Si", "Pt", "Pt", "Pt", "Pt", "Pt", "Pt", "Pt", "Pt", "Pt", "In", "Si", "Pt", "In", "Pt", "Pt", "Pt", "Pt", "In", "Pt", "In", "Pt", "In", "Pt", "Pt", "Pt", "Pt", "Pt", "Pt", "In", "In", "In", "Pt", "Pt", "Pt", "Pt", "Pt", "Pt", "Pt", "Pt", "Pt", "In", "In", "In", "Pt", "Pt", "Pt"], "cartesian_positions_angstrom": [[-3.823, 1.368, -18.101], [-1.788, 7.139, -18.145], [-1.087, 3.746, -17.626], [-5.475, -3.988, -17.508], [-6.688, 2.508, -17.522], [-4.573, 7.499, -17.342], [-1.916, 0.164, -17.397], [-7.466, -0.1, -16.844], [-9.416, 1.972, -16.355], [-4.939, -1.356, -16.414], [-2.675, 5.814, -16.256], [-4.654, 1.409, -15.892], [-0.43, 1.324, -15.996], [-7.817, 4.105, -15.744], [-3.741, 3.596, -15.551], [-5.388, 5.485, -15.45], [-6.97, -1.873, -15.389], [-1.35, 3.488, -14.939], [-2.514, 0.197, -14.659], [-8.471, 0.331, -14.326], [-4.431, -2.406, -14.34], [-3.734, 6.482, -14.127], [-5.445, 2.25, -13.769], [-7.146, 5.179, -13.658], [-7.812, -5.332, -13.616], [-7.718, 2.715, -13.447], [-3.845, 4.163, -13.193], [-6.665, -2.696, -13.188], [-4.51, 0.309, -12.785], [-2.648, -1.775, -12.732], [-2.269, 9.126, -12.459], [-1.418, 4.34, -12.497], [-2.385, 6.527, -12.072], [-3.802, 2.284, -11.642], [-5.67, 5.027, -11.708], [-6.196, -0.956, -11.604], [-1.923, 0.707, -11.412], [-7.591, 2.187, -11.165], [-6.953, -4.156, -11.108], [-4.951, -2.901, -10.725], [-8.107, 0.002, -10.625], [-3.769, -0.692, -10.609], [-4.368, 6.761, -10.605], [-1.502, 2.956, -10.548], [-5.616, 3.134, -10.38], [-7.402, -6.345, -10.389], [-5.694, -3.267, -8.428], [-3.856, -0.024, -8.299], [-7.766, -0.028, -8.283], [-3.9, 6.706, -8.266], [-1.9, 3.349, -8.256], [-5.748, 3.323, -8.101], [-7.679, -6.618, -8.108], [-7.644, -2.241, -7.497], [-5.801, 1.062, -7.483], [-3.817, 4.477, -7.465], [-7.663, 4.529, -7.463], [-1.949, 7.772, -7.464], [-1.959, 1.13, -7.462], [-3.865, -2.206, -7.42], [-7.693, -2.221, -5.104], [-1.923, 7.773, -5.104], [-5.77, 1.11, -5.104], [-7.693, 4.442, -5.104], [-1.923, 1.11, -5.104], [-3.846, 4.442, -5.104], [-3.846, -2.221, -5.104], [-5.77, -1.11, -4.318], [-7.693, 2.221, -4.318], [-3.846, 2.221, -4.318], [-5.77, 5.552, -4.318], [-7.693, -4.442, -4.318], [-1.923, 5.552, -4.318], [-1.923, -1.11, -4.318], [-5.77, -1.11, -1.963], [-7.693, 2.221, -1.963], [-3.846, 2.221, -1.963], [-5.77, 5.552, -1.963], [-7.693, -4.442, -1.963], [-1.923, 5.552, -1.963], [-1.923, -1.11, -1.963], [-3.846, 0.0, -1.178], [-5.77, 3.331, -1.178], [-1.923, 3.331, -1.178], [-3.846, 6.662, -1.178], [-5.77, -3.331, -1.178], [-7.693, 0.0, -1.178], [-1.923, 9.993, -1.178], [-3.846, 0.0, 1.178], [-5.77, 3.331, 1.178], [-1.923, 3.331, 1.178], [-3.846, 6.662, 1.178], [-5.77, -3.331, 1.178], [-7.693, 0.0, 1.178], [-1.923, 9.993, 1.178], [-1.923, 1.11, 1.963], [-3.846, 4.442, 1.963], [-7.693, -2.221, 1.963], [-1.923, 7.773, 1.963], [-3.846, -2.221, 1.963], [-5.77, 1.11, 1.963], [-7.693, 4.442, 1.963], [-1.923, 1.11, 4.318], [-3.846, 4.442, 4.318], [-7.693, -2.221, 4.318], [-1.923, 7.773, 4.318], [-3.846, -2.221, 4.318], [-5.77, 1.11, 4.318], [-7.693, 4.442, 4.318], [-7.693, -4.442, 5.104], [-1.923, 5.552, 5.104], [-5.77, -1.11, 5.104], [-7.693, 2.221, 5.104], [-1.923, -1.11, 5.104], [-3.846, 2.221, 5.104], [-5.77, 5.552, 5.104], [-5.775, -1.116, 7.451], [-1.928, 5.552, 7.455], [-5.754, 5.56, 7.462], [-3.863, 2.215, 7.461], [-1.924, -1.107, 7.465], [-7.717, 2.238, 7.47], [-7.702, -4.47, 7.477], [-7.696, 0.008, 8.209], [-1.934, 3.325, 8.226], [-5.77, -3.342, 8.217], [-3.856, -0.012, 8.241], [-5.784, 3.342, 8.243], [-3.829, 6.677, 8.265], [-1.95, 9.973, 8.337], [-7.696, 0.023, 10.551], [-1.943, 3.324, 10.576], [-5.758, -3.352, 10.563], [-3.864, -0.013, 10.596], [-5.801, 3.361, 10.6], [-3.796, 6.69, 10.636], [-1.977, 9.961, 10.746], [-7.683, -2.214, 11.256], [-5.778, 1.127, 11.325], [-3.857, 4.462, 11.343], [-3.843, -2.246, 11.373], [-7.736, 4.454, 11.402], [-2.011, 1.141, 11.45], [-1.851, 7.711, 11.557], [-7.667, -2.287, 13.573], [-5.843, 1.311, 13.649], [-3.822, 4.606, 13.676], [-3.846, -2.488, 13.719], [-2.486, 1.306, 13.779], [-7.889, 4.54, 13.736], [-1.428, 7.305, 13.921], [-8.035, -4.489, 14.459], [-4.108, -0.3, 14.612], [-5.843, 5.257, 14.68], [-7.064, -0.333, 14.815], [-7.529, 2.456, 14.863], [-4.222, 2.578, 14.806], [-1.854, 4.971, 14.855], [-5.862, -2.793, 15.006], [-3.675, 7.078, 14.945], [-0.592, -0.432, 15.124], [-3.007, -1.456, 16.452], [-1.996, 2.771, 16.572], [-5.996, 3.702, 17.04], [-5.252, -1.28, 17.226], [-8.697, 3.06, 17.442], [-7.051, 0.886, 17.319], [-7.971, -1.81, 17.188], [-6.648, -4.22, 17.224], [-5.418, 6.418, 17.374], [-4.256, 1.306, 17.347], [-1.732, 0.16, 17.492], [-2.425, 6.58, 17.364], [-7.75, -5.256, 19.51], [-3.858, 5.676, 19.534], [-5.614, 0.208, 19.587], [-6.75, 5.079, 19.409], [-8.476, -0.422, 19.572], [-2.86, 0.952, 19.733], [-1.924, 3.6, 19.191], [-3.716, -1.901, 19.518], [-7.531, 2.311, 19.71], [-6.522, -2.578, 19.513], [-2.701, 8.448, 19.404], [-4.756, 3.043, 19.513], [-3.039, 2.49, 21.965], [-4.86, -3.306, 21.815], [-8.88, 1.19, 21.926], [-7.957, -3.516, 21.752], [-4.029, 7.528, 21.749], [-5.914, 1.852, 21.906], [-5.045, 4.538, 21.977], [-6.822, -0.919, 21.874], [-1.192, 0.158, 21.769], [-2.275, 5.142, 21.758], [-4.063, -0.399, 21.915], [-8.087, 4.107, 21.837]]}}], "notes_on_the_results": {"notes": ["in all of its cells the two crystals have mixed, so the interface isn't abrupt: the barrier there is that of the mixed layer found, and not of the contact's own crystal and face, and the interface energy includes the heat of that reaction, as far as this thin cell and short search let it go", "the search could add or remove atoms at the chemical potentials given, as if from a reservoir, and the interface energy includes what that gained; had the two crystals been their only source, with pure elements left over, the same cells would give −0.85 J/m², or less if those elements reacted in turn"]}, "run_times": ["structure search with the learned potential PET-MAD, 4 runs (180 to 250 atoms): 1,006 to 1,434 s each on 16 vCPUs (AMD EPYC).", "r²SCAN relaxation in our DFT code, 3 runs (180 to 197 atoms): 173 to 227 s each on 16 vCPUs (AMD EPYC).", "r²SCAN single point in our DFT code (180 atoms): 1,982 s on 16 vCPUs (Intel Xeon).", "r²SCAN relaxation in our DFT code (250 atoms): 838 s on 60 vCPUs (Intel Xeon).", "r²SCAN single point in our DFT code, 2 runs (197 to 250 atoms): 143 to 309 s each on 60 vCPUs (AMD EPYC, Intel Xeon).", "r²SCAN single point in our DFT code (182 atoms): 199 s on 16 vCPUs (Intel Xeon)."]}